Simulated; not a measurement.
{"material": "amorphous SiO₂/largely crystalline HfO₂ with an oxide layer of 75% Ca and 25% Ra", "family": "dipole layers between amorphous silica and largely crystalline hafnia", "design": {"dopant": "Ca", "codopant": "Ra", "share": 25}, "added_cations_1e14_per_cm2": {"Ca": 5.44, "Ra": 1.81}, "method": "Learned potentials made this structure. NEP89 quenched the two films, and PET-MAD relaxed them, and then, with every mass set to 25 u, melted the middle of the stack at 5000 K, held it at 3200 K for 4.5 ps, cooled it to 1400 K in 9 ps and then to 100 K, and relaxed it. r²SCAN at 500 eV (PAW, Γ point, dipole correction) then relaxed it for up to 12 steps, towards 0.12 eV/Å. Atoms tagged 0 stayed where the potentials put them, and those tagged 2 moved as one body. The undoped stacks' and crystalline oxides' values were calculated beforehand in the DFT code, with the same PAW files. A threshold shift is the vacuum step of a blank, which is the same stack with a layer of HfO₂, less this stack's.", "check_against_measurements": "This method missed its check: for six elements, differences between mean shifts were 0.32 V off, where 0.25 was allowed and predicting no change gives 0.44. That supports a large change's direction, and not its size. The other quantities are unchecked. No measured shift was compared for Ca. No measured shift was compared for Ra.", "limits": "There is no silicon channel, gate metal or fixed charge, and the layer was put at the interface by hand. The potentials have no explicit long-range electrostatics. PET-MAD's energies favour large dipoles more than r²SCAN's do, so it probably exaggerates differences between layers. The slab's free faces can set its gap. The melt's height is fixed by an assumed volume for each oxide, which the added thickness mostly repeats.", "note": "This is one small glass. Its step scatters from glass to glass by 0.6 to 1.2 V, depending on the layer, so only the mean of many is a prediction. A state's shares are as the DFT code divides it among the atoms, and another division would give other shares.", "zero_of_the_shifts": "The blank only adds HfO₂ to HfO₂, which should shift nothing, yet its vacuum step lies 0.26 ± 0.05 V from that of the stack with no layer, for an unknown cause. So the zero of these shifts is unsure by about that much, and those from the blank were mostly more negative than the measured ones.", "threshold_shift_of_all_cells_V": {"mean": -1.107, "standard_error": 0.083, "cells": 127, "mean_from_the_stack_with_no_layer": -0.846}, "r2SCAN": {"vacuum_step_hafnia_less_silica_eV": -1.541, "slab_gap_eV": 3.672, "highest_filled_state_shares": {"O": 0.92, "Si": 0.02, "Hf": 0.0, "Ca": 0.05, "Ra": 0.0}, "lowest_empty_state_shares": {"O": 0.39, "Si": 0.0, "Hf": 0.61, "Ca": 0.0, "Ra": 0.0}, "threshold_shift_V": 0.264, "largest_force_left_eV_per_angstrom": 0.106, "dopants": {"Ca": {"effective_coordination_number": 4.4, "oxygen_bond_angstrom": 2.315, "share_of_its_oxygens_on_Si": 0.76, "share_of_its_oxygens_on_Hf": 0.29}, "Ra": {"effective_coordination_number": 6.38, "oxygen_bond_angstrom": 2.907, "share_of_its_oxygens_on_Si": 0.54, "share_of_its_oxygens_on_Hf": 0.54}}, "Si_O_Si_bridges": 41, "oxygens_on_one_Si": 14, "O_O_bonds": 0}, "structure_from_the_learned_potentials": {"cell_angstrom": [10.5, 10.5, 29.0], "elements": "O O O O O O Si O Si Si Si O O O O O Si Si Si O O O O O O Si Si Si O O O Si O O O O Si O O O O Si O O O O Si Si O O Si Si O O Si O O O O O Si Si Si Si O O O Si O O O Si O O Hf O O Hf Hf Hf O O O Hf O O O O Hf O O O Hf O O Hf O O O O Hf O Hf O O Hf O O O O O O Hf Hf Hf O Hf Hf O O O Hf Hf O Hf O O O Hf O Hf O O O O O O O O Hf Hf O O Hf O O Ca O Ca Ca Ca O O O O O Ra Ra Ca Ca", "tags": "0100011001001011101011011001110111101000011011110111000011000001101010102222111211211221221221212221112212222111221111111222111212112121212222111111111111111111", "positions_angstrom": [[2.609, 7.785, 8.276], [7.329, 4.798, 11.515], [5.663, 5.964, 8.493], [4.306, 8.141, 6.328], [8.296, 1.01, 6.165], [7.848, 7.118, 13.931], [10.128, 2.028, 14.8], [8.242, 5.737, 7.488], [5.286, 4.387, 8.427], [1.98, 7.29, 16.316], [10.488, 8.053, 6.442], [6.395, 3.799, 7.418], [2.916, 3.167, 12.361], [2.153, 3.563, 5.708], [5.83, 2.987, 12.598], [1.177, 9.802, 9.581], [0.948, 5.839, 11.148], [8.825, 5.439, 6.002], [1.276, 8.206, 9.107], [3.838, 4.085, 7.765], [5.422, 3.848, 9.95], [4.638, 5.239, 12.102], [0.274, 1.742, 5.998], [9.85, 5.76, 11.532], [4.809, 0.886, 10.368], [6.728, 1.001, 6.495], [0.624, 3.317, 6.242], [8.842, 8.259, 13.394], [7.95, 6.562, 9.741], [9.522, 0.247, 10.77], [6.477, 1.127, 8.123], [5.738, 0.235, 9.294], [0.521, 1.321, 13.671], [7.042, 9.968, 10.006], [6.185, 0.446, 14.617], [6.797, 8.0, 7.512], [0.266, 3.589, 9.362], [1.538, 8.068, 5.924], [9.853, 0.628, 8.192], [2.889, 5.972, 6.253], [6.051, 10.086, 6.071], [3.263, 4.631, 12.853], [0.655, 2.035, 9.883], [4.785, 4.361, 5.348], [2.001, 5.761, 12.391], [1.254, 4.628, 10.122], [5.786, 4.167, 11.532], [0.054, 0.512, 9.587], [9.567, 6.902, 5.704], [9.24, 4.06, 9.726], [8.088, 10.092, 11.208], [8.551, 5.304, 10.604], [9.976, 4.324, 5.672], [4.895, 9.647, 8.393], [7.15, 6.618, 8.305], [6.222, 2.207, 5.511], [8.454, 8.666, 11.849], [1.224, 7.342, 10.503], [7.487, 4.775, 5.239], [0.604, 3.731, 7.796], [3.409, 4.463, 6.231], [5.507, 8.925, 7.074], [6.265, 3.812, 5.797], [7.666, 0.475, 14.024], [8.517, 9.614, 14.313], [0.049, 7.833, 8.094], [8.493, 1.772, 14.581], [2.859, 7.511, 6.693], [2.201, 8.403, 15.203], [9.984, 9.557, 6.093], [7.464, 0.543, 12.375], [9.77, 0.587, 6.585], [8.931, 3.709, 21.747], [1.938, 8.96, 21.754], [7.182, 10.373, 22.232], [3.682, 1.314, 23.761], [9.127, 4.851, 18.067], [3.688, 1.163, 17.949], [1.931, 3.555, 19.621], [5.433, 2.46, 23.335], [0.218, 10.198, 20.015], [1.989, 10.402, 18.024], [3.687, 9.005, 23.712], [0.155, 1.095, 18.164], [3.574, 1.688, 16.088], [1.935, 6.238, 21.944], [7.184, 6.564, 23.756], [3.55, 7.687, 19.65], [7.183, 5.123, 22.231], [1.934, 3.71, 21.75], [1.804, 2.469, 17.911], [5.436, 3.707, 21.748], [3.683, 10.372, 22.236], [8.728, 7.346, 18.389], [8.933, 8.958, 21.75], [7.283, 5.893, 18.062], [0.185, 6.564, 23.759], [5.432, 0.986, 21.947], [7.184, 1.315, 23.757], [0.139, 1.227, 16.156], [0.153, 6.216, 18.456], [1.519, 7.823, 17.815], [8.932, 2.461, 23.332], [3.685, 3.755, 23.706], [0.173, 4.905, 20.091], [1.936, 7.709, 23.336], [1.934, 0.987, 21.946], [0.183, 1.315, 23.759], [3.685, 6.562, 23.757], [2.948, 10.258, 13.004], [0.755, 6.177, 16.195], [3.765, 4.85, 20.136], [0.184, 10.374, 22.235], [3.684, 5.123, 22.231], [9.109, 8.89, 19.628], [8.95, 10.199, 18.126], [5.484, 3.43, 19.63], [3.909, 6.097, 18.488], [7.212, 4.829, 19.983], [0.17, 2.385, 19.795], [10.35, 7.762, 13.551], [5.434, 7.71, 23.332], [1.934, 2.46, 23.334], [0.183, 9.006, 23.71], [5.239, 8.941, 19.612], [5.802, 7.335, 18.461], [7.185, 2.206, 20.031], [8.934, 0.984, 21.944], [1.912, 8.981, 19.546], [5.432, 8.958, 21.748], [7.216, 0.909, 18.505], [7.166, 9.842, 20.017], [5.434, 6.235, 21.942], [2.008, 5.122, 18.29], [7.181, 9.006, 23.707], [3.642, 10.159, 20.091], [7.184, 3.757, 23.709], [5.37, 10.192, 18.047], [0.181, 3.757, 23.706], [0.183, 5.125, 22.232], [8.934, 7.71, 23.336], [8.934, 6.237, 21.945], [0.269, 7.655, 19.904], [8.949, 3.493, 19.615], [7.123, 5.726, 16.166], [8.764, 2.178, 18.034], [1.84, 1.397, 11.946], [5.701, 2.178, 17.937], [9.504, 5.722, 14.695], [4.938, 0.932, 12.536], [1.902, 3.954, 16.012], [3.703, 2.398, 19.607], [5.389, 4.772, 18.079], [3.465, 6.609, 16.584], [10.384, 3.619, 14.954], [3.43, 4.742, 14.452], [5.792, 7.908, 15.256], [5.766, 3.347, 15.291], [2.069, 0.213, 15.079], [1.935, 8.25, 12.966]]}, "structure_after_r2SCAN": {"cell_angstrom": [10.5, 10.5, 29.0], "elements": "O O O O O O Si O Si Si Si O O O O O Si Si Si O O O O O O Si Si Si O O O Si O O O O Si O O O O Si O O O O Si Si O O Si Si O O Si O O O O O Si Si Si Si O O O Si O O O Si O O Hf O O Hf Hf Hf O O O Hf O O O O Hf O O O Hf O O Hf O O O O Hf O Hf O O Hf O O O O O O Hf Hf Hf O Hf Hf O O O Hf Hf O Hf O O O Hf O Hf O O O O O O O O Hf Hf O O Hf O O Ca O Ca Ca Ca O O O O O Ra Ra Ca Ca", "tags": "0100011001001011101011011001110111101000011011110111000011000001101010102222111211211221221221212221112212222111221111111222111212112121212222111111111111111111", "positions_angstrom": [[2.609, 7.785, 8.276], [7.323, 4.828, 11.476], [5.663, 5.964, 8.493], [4.306, 8.141, 6.328], [8.296, 1.01, 6.165], [7.834, 7.227, 13.894], [10.133, 2.188, 14.821], [8.242, 5.737, 7.488], [5.286, 4.387, 8.427], [2.077, 7.495, 16.313], [10.488, 8.053, 6.442], [6.395, 3.799, 7.418], [2.904, 3.253, 12.338], [2.153, 3.563, 5.708], [5.83, 3.053, 12.603], [1.208, 9.836, 9.529], [0.948, 5.895, 11.143], [8.825, 5.439, 6.002], [1.278, 8.23, 9.095], [3.838, 4.085, 7.765], [5.422, 3.833, 9.939], [4.632, 5.284, 12.03], [0.274, 1.742, 5.998], [9.854, 5.81, 11.51], [4.837, 0.876, 10.379], [6.728, 1.001, 6.495], [0.624, 3.317, 6.242], [8.858, 8.33, 13.37], [7.962, 6.593, 9.728], [9.579, 0.297, 10.76], [6.477, 1.127, 8.123], [5.755, 0.229, 9.295], [0.511, 1.502, 13.672], [7.086, 9.999, 9.991], [6.22, 0.501, 14.55], [6.797, 8.0, 7.512], [0.276, 3.63, 9.362], [1.538, 8.068, 5.924], [9.853, 0.628, 8.192], [2.889, 5.972, 6.253], [6.051, 10.086, 6.071], [3.274, 4.715, 12.823], [0.681, 2.077, 9.859], [4.785, 4.361, 5.348], [2.015, 5.835, 12.368], [1.257, 4.685, 10.108], [5.784, 4.204, 11.508], [0.094, 0.55, 9.564], [9.567, 6.902, 5.704], [9.25, 4.083, 9.725], [8.134, 10.159, 11.187], [8.561, 5.336, 10.595], [9.976, 4.324, 5.672], [4.895, 9.647, 8.393], [7.15, 6.618, 8.305], [6.222, 2.207, 5.511], [8.499, 8.735, 11.824], [1.218, 7.397, 10.497], [7.487, 4.775, 5.239], [0.604, 3.731, 7.796], [3.409, 4.463, 6.231], [5.507, 8.925, 7.074], [6.265, 3.812, 5.797], [7.713, 0.57, 13.984], [8.549, 9.705, 14.279], [0.049, 7.833, 8.094], [8.509, 1.852, 14.622], [2.859, 7.511, 6.693], [2.25, 8.585, 15.173], [9.984, 9.557, 6.093], [7.539, 0.648, 12.338], [9.77, 0.587, 6.585], [9.101, 3.932, 21.732], [2.108, 9.183, 21.738], [7.351, 10.596, 22.217], [3.851, 1.537, 23.746], [9.295, 5.056, 18.072], [3.844, 1.363, 17.924], [2.095, 3.785, 19.6], [5.603, 2.684, 23.32], [0.379, 10.426, 20.002], [2.148, 10.615, 18.017], [3.856, 9.228, 23.697], [0.32, 1.314, 18.173], [3.681, 1.822, 16.07], [2.104, 6.461, 21.929], [7.354, 6.787, 23.741], [3.702, 7.915, 19.593], [7.353, 5.346, 22.215], [2.104, 3.933, 21.734], [1.941, 2.693, 17.893], [5.606, 3.93, 21.733], [3.852, 10.596, 22.22], [8.883, 7.552, 18.425], [9.103, 9.181, 21.735], [7.446, 6.098, 18.069], [0.354, 6.787, 23.743], [5.601, 1.209, 21.931], [7.353, 1.538, 23.741], [0.23, 1.422, 16.163], [0.304, 6.44, 18.463], [1.611, 8.067, 17.796], [9.102, 2.684, 23.316], [3.854, 3.979, 23.691], [0.336, 5.129, 20.091], [2.105, 7.932, 23.321], [2.103, 1.211, 21.93], [0.352, 1.539, 23.744], [3.855, 6.785, 23.742], [2.915, 10.391, 12.975], [0.867, 6.362, 16.224], [3.947, 5.082, 20.122], [0.353, 10.598, 22.219], [3.853, 5.346, 22.215], [9.274, 9.108, 19.617], [9.109, 10.404, 18.117], [5.64, 3.643, 19.611], [4.085, 6.31, 18.455], [7.37, 5.04, 19.984], [0.34, 2.608, 19.804], [10.362, 7.834, 13.566], [5.604, 7.933, 23.317], [2.103, 2.684, 23.319], [0.352, 9.229, 23.694], [5.398, 9.156, 19.587], [5.963, 7.538, 18.461], [7.342, 2.418, 20.029], [9.103, 1.208, 21.929], [2.071, 9.195, 19.525], [5.601, 9.181, 21.732], [7.38, 1.129, 18.504], [7.325, 10.071, 20.005], [5.604, 6.458, 21.926], [2.175, 5.356, 18.297], [7.35, 9.23, 23.691], [3.811, 10.38, 20.08], [7.353, 3.98, 23.693], [5.517, 10.375, 18.012], [0.35, 3.98, 23.69], [0.353, 5.348, 22.216], [9.104, 7.933, 23.32], [9.104, 6.46, 21.929], [0.438, 7.882, 19.916], [9.118, 3.71, 19.614], [7.375, 5.916, 16.188], [8.936, 2.386, 18.058], [1.799, 1.509, 11.937], [5.853, 2.368, 17.936], [9.426, 5.891, 14.877], [4.925, 1.025, 12.534], [1.926, 4.124, 15.958], [3.853, 2.63, 19.577], [5.557, 4.976, 18.051], [3.584, 6.873, 16.587], [10.345, 3.78, 14.989], [3.435, 4.846, 14.418], [5.909, 8.231, 15.356], [5.84, 3.51, 15.264], [2.116, 0.388, 15.055], [1.924, 8.366, 12.958]]}, "run_times": ["melt and quench of 2 cells with the learned potential PET-MAD, 64 runs (160 atoms): 3,443 to 6,582 s each on 4 vCPUs (AMD EPYC, Intel Xeon).", "r²SCAN relaxation, 127 runs (160 atoms): 231 to 2,718 s each on 16 vCPUs (AMD EPYC, Intel Xeon).", "HSE06 single point, 4 runs (160 atoms): 812 to 946 s each on 16 vCPUs (Intel Xeon)."]}